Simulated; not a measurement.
{"formula": "ScCo2GaC", "space_group": "Cmcm", "property": "band gap", "method": {"name": "HSE06, without phonons or spin–orbit coupling", "program": "dft", "known_error": "In our tests HSE06 closed several narrow gaps, of up to 0.3 eV, and an optical one of 0.75 eV. A zero can also be false where the real crystal has a lower symmetry."}, "notes": ["The remaining notes are on the crystal's structure and ground state.", "r²SCAN puts the magnetic metals Cr, Fe and Co too low in energy beside many of their compounds, so one that has been made can seem unstable, most of all where that element is among its competing phases."], "caution": "Some of these results are doubtful; see the notes after them.", "values": {"band_gap_eV": 0.0}, "structure": {"cell": {"a": 3.578, "b": 10.407, "c": 6.771}, "sites": [["Sc", "4c", 0, 0.4579, 0.25], ["Co", "8f", 0, 0.1599, 0.0585], ["Ga", "4c", 0, 0.7366, 0.25], ["C", "4a", 0, 0, 0]], "relaxed_in": "r²SCAN", "starting_structure": "a calculated one, made by putting other elements into a structure from the Materials Project or the Crystallography Open Database and relaxing it with the learned potential PET-OMat"}, "ground_state": {"method": "r²SCAN", "program": "dft", "energy_above_hull_meV_per_atom": 73, "band_gap_eV": 0.0, "magnetic_order": "antiferromagnetic", "kind_of_order_is_decided_in_this_method": false}, "notes_on_the_results": {"notes": ["The moments change markedly in HSE06: one on Co is 1.23 μB, against 0.37 μB in r²SCAN.", "In a metal a hybrid usually overstates the moments of d electrons, so the larger moment needn't be the right one.", "The remaining notes are on the crystal's structure and ground state.", "The magnetic order is undecided, since the lowest states are too close to rank with confidence. DFT often gives a metal weak moments that the real one lacks, so this one's may not be real."]}, "run_times": {"this_property": ["HSE06 single point with band energies (20 atoms, 72 k-points, bands at 15 k-points, spin-polarised): 3.4 min on 16 vCPUs (AMD EPYC).", "HSE06 single point (20 atoms, 72 k-points, spin-polarised): 2.3 min on 16 vCPUs (AMD EPYC).", "Together these used 91 vCPU-minutes."]}}